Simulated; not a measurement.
{"formula": "CsAl3P6O20", "space_group": "Aea2", "property": "relaxed structure and formation energy", "method": {"name": "r²SCAN", "program": "dft", "known_error": "On oxides and halides in our tests, it missed measured formation enthalpies by 0.07 eV per atom and volumes by 1% on average. Its competing phases and elements may have used any of our builds. Put on one zero, their energies agreed within 0.13 meV per atom in nine of ten, but about one magnetic run in fifty ended in another state."}, "notes": ["A learned potential took the relaxation's first steps, and DFT finished it. No distortion of lower symmetry was looked for, except any that an order of spins or orbitals brings, so the crystal may be unstable against one.", "The hull is built from a list of measured and predicted phases of these elements, in the same method. Most of those were relaxed by a learned potential and then loosely by DFT, which in a few left the potential's cell as it was.", "A label such as Al1 counts that element's sites, in the structure's order.", "The formation energy is relative to bcc Cs, fcc Al, black P (measured enthalpies usually start from red P or else from white P, which lies higher) and O₂ molecules.", "Our list of phases has no other structure of this formula, so none was compared.", "The gap in r²SCAN is typically 20 to 30% too narrow, by our tests."], "structure": {"cell": {"a": 12.223, "b": 13.335, "c": 10.058}, "sites": [["Cs", "4a", 0, 0, -0.0002], ["Al", "4a", 0, 0, 0.3801], ["Al", "8b", 0.2212, 0.2281, 0.5491], ["P", "8b", 0.0424, 0.3124, 0.0661], ["P", "8b", 0.1953, 0.3669, 0.2701], ["P", "8b", 0.2195, 0.0773, 0.3028], ["O", "8b", 0.0518, 0.4051, 0.9779], ["O", "8b", 0.0709, 0.2278, 0.5745], ["O", "8b", 0.0734, 0.352, 0.215], ["O", "8b", 0.1052, 0.035, 0.2703], ["O", "8b", 0.1257, 0.2344, 0.0292], ["O", "8b", 0.1961, 0.4841, 0.2975], ["O", "8b", 0.2018, 0.3152, 0.4005], ["O", "8b", 0.2216, 0.1126, 0.4446], ["O", "8b", 0.225, 0.3438, 0.6617], ["O", "8b", 0.2407, 0.1489, 0.7012]], "relaxed_in": "r²SCAN", "before_relaxation": {"source": "a measured one from the Crystallography Open Database", "space_group": "Aea2", "cell": {"a": 12.17, "b": 13.301, "c": 10.005}, "sites": [["Cs", "4a", 0, 0, 0], ["Al", "4a", 0, 0, 0.3803], ["Al", "8b", 0.2207, 0.2282, 0.549], ["P", "8b", 0.0424, 0.3134, 0.0664], ["P", "8b", 0.1952, 0.3673, 0.271], ["P", "8b", 0.2197, 0.077, 0.302], ["O", "8b", 0.051, 0.4052, 0.9779], ["O", "8b", 0.0706, 0.2274, 0.5754], ["O", "8b", 0.0735, 0.3533, 0.2149], ["O", "8b", 0.1055, 0.0342, 0.2702], ["O", "8b", 0.1261, 0.2359, 0.0289], ["O", "8b", 0.1958, 0.484, 0.2982], ["O", "8b", 0.2, 0.3155, 0.4015], ["O", "8b", 0.222, 0.1139, 0.443], ["O", "8b", 0.2246, 0.3433, 0.6638], ["O", "8b", 0.2408, 0.147, 0.6989]]}}, "values": {"formation_energy_eV_per_atom": -2.674, "energy_above_hull_meV_per_atom": 4, "cohesive_energy_eV_per_atom": 5.63, "band_gap_eV": 6.32, "gap_is_direct": true, "least_direct_gap_eV": 6.32, "density_g_per_cm3": 2.92, "volume_Å3_per_atom": 13.66, "magnetic_order": "none", "dimensions_of_bonding": 3, "is_polar": true, "nearest_neighbours_Å": {"P–O": 1.48, "Al–O": 1.72, "Cs–O": 3.05}, "neighbours": {"Cs": "16 O at 3.05 to 3.81 Å and 1 Al at 3.83 Å [2 more O at 4.25 Å]", "Al1": "4 O (2 at 1.72 and 2 at 1.76 Å) [AlO₄ tetrahedron, angles 102 to 116°]", "Al2": "6 O at 1.85 to 1.92 Å [AlO₆ octahedron, angles 87 to 95°]", "P1, P2 and P3": "4 O at 1.48 to 1.63 Å", "O1, O8 and O10": "1 P at 1.48 to 1.53 Å and 1 Al at 1.72 to 1.87 Å (P–O–Al 143 to 166°)", "O2, O5, O7 and O9": "1 P at 1.48 to 1.50 Å, 1 Al at 1.85 to 1.92 Å (P–O–Al 128 to 169°) and 1 Cs at 3.50 to 3.81 Å", "O3": "2 P at 1.60 and 1.63 Å (125° apart) and 1 Cs at 3.59 Å", "O4": "1 P at 1.54 Å, 1 Al at 1.76 Å (P–O–Al 129°) and 1 Cs at 3.05 Å", "O6": "2 P at 1.59 and 1.62 Å (140° apart) and 1 Cs at 3.15 Å"}, "shortest_distances_of_other_pairs_Å": {"Cs–P": 3.77}, "lowest_mixture_of_other_formulas": [{"formula": "CsAl2P5O16", "space_group": "Pc", "share_of_atoms": 0.8, "formation_energy_eV_per_atom": -2.632, "structure_is_by_analogy": true}, {"formula": "AlPO4", "space_group": "P3_221", "share_of_atoms": 0.2, "formation_energy_eV_per_atom": -2.86, "structure_is_from": "the Materials Project"}], "energy_above_that_mixture_meV_per_atom": 4}, "measured": ["Measured at an unlisted temperature: a = 12.170 Å, b = 13.301 Å and c = 10.005 Å (Lesage et al., Journal of Solid State Chemistry 178, 1212, 2005; COD 1534524). The relaxed volume is 1.2% larger. In the measured cell, the relaxed fractional coordinates put every atom within 0.04 Å of its measured place.", "Measured: volume 13.50 Å³/atom (diffraction)."], "notes_on_the_results": {"notes": ["Through its 4 O, Al1 shares corners with 4 P. Through its 6 O, Al2 shares corners with 6 P. Through their 4 O, P1 and P3 each share corners with 3 Al and 1 P (P–O–P 125 to 140°). Through its 4 O, P2 shares corners with 2 Al and 2 P (P–O–P 125 to 140°). That count leaves out Cs.", "The relaxed crystal is itself among the listed phases, one from the Materials Project, and the Materials Project or the COD lists a sample in its space group.", "No moments survive from a start with parallel spins.", "The band gap is direct, at Γ."]}, "run_times": {"relaxation_and_ground_state": ["The learned potential PET-MAD, first guess at the structure, which DFT may not use (60 atoms): 21 s on 4 vCPUs (AMD EPYC).", "r²SCAN single point (60 atoms, 16 k-points, spin-polarised): 25 s on 16 vCPUs (AMD EPYC).", "r²SCAN single point (60 atoms, 48 k-points): 98 s on 4 vCPUs (Intel Xeon Platinum 8488C).", "r²SCAN relaxation (60 atoms, 16 k-points, 7 steps): 5 s on one H100 GPU.", "r²SCAN single point with band energies, 2 runs (60 atoms, 16 k-points): 21 s (bands at 9 k-points) and 41 s (bands at 36 k-points) on 16 vCPUs (AMD EPYC).", "Together these used 31 vCPU-minutes and 5 s of an H100."]}}